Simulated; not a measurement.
{"formula": "TaFeB", "space_group": "P-62m", "property": "electron–phonon coupling and superconductivity", "method": {"name": "An attempt at harmonic phonons and their coupling to the electrons by linear response in r²SCAN, without spin–orbit coupling", "program": "dft", "known_error": "In our tests, several metals that have been made had an imaginary phonon in PBEsol, and of the 48 that didn't, three had one in r²SCAN."}, "notes": ["The run wasn't on the structure given, but on the one to which it relaxes again in r²SCAN without moments.", "The remaining notes are on the crystal's structure and ground state.", "r²SCAN puts the magnetic metals Cr, Fe and Co too low in energy beside many of their compounds, so one that has been made can seem unstable, most of all where that element is among its competing phases.", "r²SCAN can give a metal moments that are too large, or that the real one lacks, and can choose the wrong order."], "caution": "The crystal's structure or ground state is in some doubt; see the notes after the results.", "structure": {"cell": {"a": 6.01, "c": 3.157}, "sites": [["Ta", "3f", 0.4093, 0, 0], ["Fe", "3g", 0.7569, 0, 0.5], ["B", "1a", 0, 0, 0], ["B", "2d", "1/3", "2/3", 0.5]], "relaxed_in": "r²SCAN", "starting_structure": "a calculated one from the Materials Project"}, "values": {"electron_phonon_coupling_lambda": null, "superconducting_temperature_K": null}, "ground_state": {"method": "r²SCAN", "program": "dft", "energy_above_hull_meV_per_atom": 32, "magnetic_order": "ferrimagnetic"}, "notes_on_the_results": {"notes": ["No value is given. The ground state has moments, which a run in PBEsol didn't keep, and this calculation is of the crystal without them.", "In r²SCAN it has an imaginary harmonic phonon, of 15.7i meV at q = (0.5, 0, 0.5) in the reciprocal axes of the cell that is given. The crystal may distort, or be held by its atoms' own motion, or the functional may be wrong. In that phonon, Fe has 71% of the atoms' mean square displacement and B 25%. That displacement is 71% along c and 29% in the plane of a and b. Of the mean square motion between Fe and its nearest neighbours (B), 4% is along the bonds and the rest across them.", "The remaining notes are on the crystal's structure and ground state.", "Learned potentials relaxed some other structures of this formula and put them higher, and DFT didn't calculate them, so one may still be lower.", "A non-collinear magnetic order, of which none was calculated, is likely to be lower.", "In its magnetic order, a distortion shifts atoms by up to 0.01 Å, which is averaged out in the structure that is given."]}, "run_times": {"this_property": ["r²SCAN single point, 2 runs (9 atoms): 6 s (112 k-points) and 19 s (1,296 k-points) on 4 vCPUs (AMD EPYC).", "r²SCAN relaxation (9 atoms, 432 k-points, 6 steps): 20 s on 4 vCPUs (AMD EPYC).", "r²SCAN DFPT electron–phonon coupling with its ground state, Boltzmann resistivity and Eliashberg equations, stopped early after an imaginary phonon (9 atoms, 432 k-points, 16-point q-mesh): 2.7 min on 60 vCPUs (Intel Xeon).", "Together these used 2.7 vCPU-hours."]}}